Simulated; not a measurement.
{"series": "HBr splitting across the bonds of organosilicate glass (SiCOH) with one methyl group to three Si", "what_changes": "the bond", "about": "These values are gathered from the members' own records, and the series may have further members that aren't given here. A pair of members is compared in the methods that have both. The methods disagree on it if two put it in opposite orders, each by more than any stated margin, and it's otherwise too close to tell if one is within that margin. Signs are counted likewise. A percentage is null where the mean size is within the margin. Agreement between methods doesn't show that they're right.", "quantities": [{"quantity": "the lowest top over the free gas, in eV", "methods_and_checks": ["Plane-wave PAW DFT in VASP 6.6.1, at Γ, in periodic amorphous cells with no surface, which a learned potential quenched or annealed and DFT relaxed. The learned potential PET-MAD searched the bonds, and r²SCAN+rVV10 repeated a few. The other methods are single points at its structures. A molecule H–Y splits across a bond M–X, to give M–Y and X–H. It reacts, with no second one to help it, and energies have no zero-point term. A top is a path's highest saddle, and its barrier counts from the lowest minimum found before it, inside the film. A lowest value is among the few bonds that DFT repeated, and a typical one is a mean over about three near the potential's median. Energies over the free gas include the strain of making room in a cell of fixed volume, which a surface would spare, and which can outweigh the bonds' own energies in a dense film or for a large molecule. At a metal, Y usually ends among several cations, of which M is only one and needn't be the nearest, so a film's different bonds can give much the same products. In a silicate X may have no second Si, so that the reaction there cuts no bridge between two Si. These reactions missed our thin check against measurements: the lowest energies of reaction were about 1.1 eV (530%) too low, the measured ones lay between our lowest and typical ones, and one of three orders was wrong. In small molecules all four functionals put such tops about 0.2 eV (15%) under CCSD(T)'s, so their agreement doesn't bound the error. A typical value is also unsure by about 0.2 eV (11 to 27%), from the choice of bonds. In films with a metal, a harder search moved values by up to 0.4 eV (about half their size), and a large molecule's typical ones by far more."], "members": [{"member": "Si–CH₃", "r²SCAN+rVV10": 1.31, "r²SCAN": 1.55, "rev-vdW-DF2": 1.3, "PBE0-D3(BJ)": 1.37}, {"member": "Si–O", "note": "M and X stay bonded.", "r²SCAN+rVV10": 0.66, "r²SCAN": 0.93, "rev-vdW-DF2": 0.69, "PBE0-D3(BJ)": 0.63}], "agreement": {"margin": 0.1, "all methods": {"on_each_member's_sign": {"agree": 2, "disagree": 0}, "on_each_pair's_order": {"agree": 1, "disagree": 0}}, "r²SCAN against r²SCAN+rVV10": {"on_each_member's_sign": {"agree": 2, "disagree": 0}, "on_each_pair's_order": {"agree": 1, "disagree": 0}, "mean_difference": 0.255, "mean_absolute_difference_as_percent_of_the_mean_size": 25.9, "mean_absolute_difference_in_changes_between_members_as_percent_of_their_mean_size": 4.6}, "rev-vdW-DF2 against r²SCAN+rVV10": {"on_each_member's_sign": {"agree": 2, "disagree": 0}, "on_each_pair's_order": {"agree": 1, "disagree": 0}, "mean_difference": 0.01, "mean_absolute_difference_as_percent_of_the_mean_size": 2.0, "mean_absolute_difference_in_changes_between_members_as_percent_of_their_mean_size": 6.2}, "PBE0-D3(BJ) against r²SCAN+rVV10": {"on_each_member's_sign": {"agree": 2, "disagree": 0}, "on_each_pair's_order": {"agree": 1, "disagree": 0}, "mean_difference": 0.015, "mean_absolute_difference_as_percent_of_the_mean_size": 4.6, "mean_absolute_difference_in_changes_between_members_as_percent_of_their_mean_size": 13.8}}}, {"quantity": "the barrier at the bond with the lowest top, in eV", "methods_and_checks": ["Plane-wave PAW DFT in VASP 6.6.1, at Γ, in periodic amorphous cells with no surface, which a learned potential quenched or annealed and DFT relaxed. The learned potential PET-MAD searched the bonds, and r²SCAN+rVV10 repeated a few. The other methods are single points at its structures. A molecule H–Y splits across a bond M–X, to give M–Y and X–H. It reacts, with no second one to help it, and energies have no zero-point term. A top is a path's highest saddle, and its barrier counts from the lowest minimum found before it, inside the film. A lowest value is among the few bonds that DFT repeated, and a typical one is a mean over about three near the potential's median. Energies over the free gas include the strain of making room in a cell of fixed volume, which a surface would spare, and which can outweigh the bonds' own energies in a dense film or for a large molecule. At a metal, Y usually ends among several cations, of which M is only one and needn't be the nearest, so a film's different bonds can give much the same products. In a silicate X may have no second Si, so that the reaction there cuts no bridge between two Si. These reactions missed our thin check against measurements: the lowest energies of reaction were about 1.1 eV (530%) too low, the measured ones lay between our lowest and typical ones, and one of three orders was wrong. In small molecules all four functionals put such tops about 0.2 eV (15%) under CCSD(T)'s, so their agreement doesn't bound the error. A typical value is also unsure by about 0.2 eV (11 to 27%), from the choice of bonds. In films with a metal, a harder search moved values by up to 0.4 eV (about half their size), and a large molecule's typical ones by far more."], "members": [{"member": "Si–CH₃", "r²SCAN+rVV10": 1.71, "r²SCAN": 1.7, "rev-vdW-DF2": 1.67, "PBE0-D3(BJ)": 1.78}, {"member": "Si–O", "note": "M and X stay bonded.", "r²SCAN+rVV10": 1.1, "r²SCAN": 1.15, "rev-vdW-DF2": 1.16, "PBE0-D3(BJ)": 1.11}], "agreement": {"margin": 0.1, "all methods": {"on_each_member's_sign": {"agree": 2, "disagree": 0}, "on_each_pair's_order": {"agree": 1, "disagree": 0}}, "r²SCAN against r²SCAN+rVV10": {"on_each_member's_sign": {"agree": 2, "disagree": 0}, "on_each_pair's_order": {"agree": 1, "disagree": 0}, "mean_difference": 0.02, "mean_absolute_difference_as_percent_of_the_mean_size": 2.1, "mean_absolute_difference_in_changes_between_members_as_percent_of_their_mean_size": 9.8}, "rev-vdW-DF2 against r²SCAN+rVV10": {"on_each_member's_sign": {"agree": 2, "disagree": 0}, "on_each_pair's_order": {"agree": 1, "disagree": 0}, "mean_difference": 0.01, "mean_absolute_difference_as_percent_of_the_mean_size": 3.6, "mean_absolute_difference_in_changes_between_members_as_percent_of_their_mean_size": 16.4}, "PBE0-D3(BJ) against r²SCAN+rVV10": {"on_each_member's_sign": {"agree": 2, "disagree": 0}, "on_each_pair's_order": {"agree": 1, "disagree": 0}, "mean_difference": 0.04, "mean_absolute_difference_as_percent_of_the_mean_size": 2.8, "mean_absolute_difference_in_changes_between_members_as_percent_of_their_mean_size": 9.8}}}, {"quantity": "the lowest energy of reaction, in eV", "methods_and_checks": ["Plane-wave PAW DFT in VASP 6.6.1, at Γ, in periodic amorphous cells with no surface, which a learned potential quenched or annealed and DFT relaxed. The learned potential PET-MAD searched the bonds, and r²SCAN+rVV10 repeated a few. The other methods are single points at its structures. A molecule H–Y splits across a bond M–X, to give M–Y and X–H. It reacts, with no second one to help it, and energies have no zero-point term. A top is a path's highest saddle, and its barrier counts from the lowest minimum found before it, inside the film. A lowest value is among the few bonds that DFT repeated, and a typical one is a mean over about three near the potential's median. Energies over the free gas include the strain of making room in a cell of fixed volume, which a surface would spare, and which can outweigh the bonds' own energies in a dense film or for a large molecule. At a metal, Y usually ends among several cations, of which M is only one and needn't be the nearest, so a film's different bonds can give much the same products. In a silicate X may have no second Si, so that the reaction there cuts no bridge between two Si. These reactions missed our thin check against measurements: the lowest energies of reaction were about 1.1 eV (530%) too low, the measured ones lay between our lowest and typical ones, and one of three orders was wrong. In small molecules all four functionals put such tops about 0.2 eV (15%) under CCSD(T)'s, so their agreement doesn't bound the error. A typical value is also unsure by about 0.2 eV (11 to 27%), from the choice of bonds. In films with a metal, a harder search moved values by up to 0.4 eV (about half their size), and a large molecule's typical ones by far more."], "members": [{"member": "Si–CH₃", "r²SCAN+rVV10": -1.01, "r²SCAN": -0.97, "rev-vdW-DF2": -0.94, "PBE0-D3(BJ)": -0.99}, {"member": "Si–O", "r²SCAN+rVV10": -0.34, "r²SCAN": -0.13, "rev-vdW-DF2": -0.31, "PBE0-D3(BJ)": -0.44}], "agreement": {"margin": 0.1, "all methods": {"on_each_member's_sign": {"agree": 2, "disagree": 0}, "on_each_pair's_order": {"agree": 1, "disagree": 0}}, "r²SCAN against r²SCAN+rVV10": {"on_each_member's_sign": {"agree": 2, "disagree": 0}, "on_each_pair's_order": {"agree": 1, "disagree": 0}, "mean_difference": 0.125, "mean_absolute_difference_as_percent_of_the_mean_size": 18.5, "mean_absolute_difference_in_changes_between_members_as_percent_of_their_mean_size": 25.4}, "rev-vdW-DF2 against r²SCAN+rVV10": {"on_each_member's_sign": {"agree": 2, "disagree": 0}, "on_each_pair's_order": {"agree": 1, "disagree": 0}, "mean_difference": 0.05, "mean_absolute_difference_as_percent_of_the_mean_size": 7.4, "mean_absolute_difference_in_changes_between_members_as_percent_of_their_mean_size": 6.0}, "PBE0-D3(BJ) against r²SCAN+rVV10": {"on_each_member's_sign": {"agree": 2, "disagree": 0}, "on_each_pair's_order": {"agree": 1, "disagree": 0}, "mean_difference": -0.04, "mean_absolute_difference_as_percent_of_the_mean_size": 8.9, "mean_absolute_difference_in_changes_between_members_as_percent_of_their_mean_size": 17.9}}}, {"quantity": "a typical top over the free gas, in eV", "methods_and_checks": ["Plane-wave PAW DFT in VASP 6.6.1, at Γ, in periodic amorphous cells with no surface, which a learned potential quenched or annealed and DFT relaxed. The learned potential PET-MAD searched the bonds, and r²SCAN+rVV10 repeated a few. The other methods are single points at its structures. A molecule H–Y splits across a bond M–X, to give M–Y and X–H. It reacts, with no second one to help it, and energies have no zero-point term. A top is a path's highest saddle, and its barrier counts from the lowest minimum found before it, inside the film. A lowest value is among the few bonds that DFT repeated, and a typical one is a mean over about three near the potential's median. Energies over the free gas include the strain of making room in a cell of fixed volume, which a surface would spare, and which can outweigh the bonds' own energies in a dense film or for a large molecule. At a metal, Y usually ends among several cations, of which M is only one and needn't be the nearest, so a film's different bonds can give much the same products. In a silicate X may have no second Si, so that the reaction there cuts no bridge between two Si. These reactions missed our thin check against measurements: the lowest energies of reaction were about 1.1 eV (530%) too low, the measured ones lay between our lowest and typical ones, and one of three orders was wrong. In small molecules all four functionals put such tops about 0.2 eV (15%) under CCSD(T)'s, so their agreement doesn't bound the error. A typical value is also unsure by about 0.2 eV (11 to 27%), from the choice of bonds. In films with a metal, a harder search moved values by up to 0.4 eV (about half their size), and a large molecule's typical ones by far more."], "members": [{"member": "Si–CH₃", "note": "It's over 3 bonds.", "r²SCAN+rVV10": 1.7, "r²SCAN": 1.99, "rev-vdW-DF2": 1.73, "PBE0-D3(BJ)": 1.78}, {"member": "Si–O", "note": "It's over 3 bonds. M and X stay bonded at 2 of them. A doubt at one of them: The path's own end is only 0.01 eV under its top, so the way on to the products' lowest form may pass higher.", "r²SCAN+rVV10": 1.52, "r²SCAN": 1.81, "rev-vdW-DF2": 1.49, "PBE0-D3(BJ)": 1.5}], "agreement": {"margin": 0.1, "all methods": {"on_each_member's_sign": {"agree": 2, "disagree": 0}, "on_each_pair's_order": {"agree": 1, "disagree": 0}}, "r²SCAN against r²SCAN+rVV10": {"on_each_member's_sign": {"agree": 2, "disagree": 0}, "on_each_pair's_order": {"agree": 1, "disagree": 0}, "mean_difference": 0.29, "mean_absolute_difference_as_percent_of_the_mean_size": 18.0, "mean_absolute_difference_in_changes_between_members_as_percent_of_their_mean_size": 0.0}, "rev-vdW-DF2 against r²SCAN+rVV10": {"on_each_member's_sign": {"agree": 2, "disagree": 0}, "on_each_pair's_order": {"agree": 1, "disagree": 0}, "mean_difference": 0.0, "mean_absolute_difference_as_percent_of_the_mean_size": 1.9, "mean_absolute_difference_in_changes_between_members_as_percent_of_their_mean_size": 33.3}, "PBE0-D3(BJ) against r²SCAN+rVV10": {"on_each_member's_sign": {"agree": 2, "disagree": 0}, "on_each_pair's_order": {"agree": 1, "disagree": 0}, "mean_difference": 0.03, "mean_absolute_difference_as_percent_of_the_mean_size": 3.1, "mean_absolute_difference_in_changes_between_members_as_percent_of_their_mean_size": 55.6}}}, {"quantity": "a typical barrier, in eV", "methods_and_checks": ["Plane-wave PAW DFT in VASP 6.6.1, at Γ, in periodic amorphous cells with no surface, which a learned potential quenched or annealed and DFT relaxed. The learned potential PET-MAD searched the bonds, and r²SCAN+rVV10 repeated a few. The other methods are single points at its structures. A molecule H–Y splits across a bond M–X, to give M–Y and X–H. It reacts, with no second one to help it, and energies have no zero-point term. A top is a path's highest saddle, and its barrier counts from the lowest minimum found before it, inside the film. A lowest value is among the few bonds that DFT repeated, and a typical one is a mean over about three near the potential's median. Energies over the free gas include the strain of making room in a cell of fixed volume, which a surface would spare, and which can outweigh the bonds' own energies in a dense film or for a large molecule. At a metal, Y usually ends among several cations, of which M is only one and needn't be the nearest, so a film's different bonds can give much the same products. In a silicate X may have no second Si, so that the reaction there cuts no bridge between two Si. These reactions missed our thin check against measurements: the lowest energies of reaction were about 1.1 eV (530%) too low, the measured ones lay between our lowest and typical ones, and one of three orders was wrong. In small molecules all four functionals put such tops about 0.2 eV (15%) under CCSD(T)'s, so their agreement doesn't bound the error. A typical value is also unsure by about 0.2 eV (11 to 27%), from the choice of bonds. In films with a metal, a harder search moved values by up to 0.4 eV (about half their size), and a large molecule's typical ones by far more."], "members": [{"member": "Si–CH₃", "note": "It's over 3 bonds.", "r²SCAN+rVV10": 1.8, "r²SCAN": 1.81, "rev-vdW-DF2": 1.79, "PBE0-D3(BJ)": 1.87}, {"member": "Si–O", "note": "It's over 3 bonds. M and X stay bonded at 2 of them. A doubt at one of them: The path's own end is only 0.01 eV under its top, so the way on to the products' lowest form may pass higher.", "r²SCAN+rVV10": 1.67, "r²SCAN": 1.69, "rev-vdW-DF2": 1.61, "PBE0-D3(BJ)": 1.65}], "agreement": {"margin": 0.1, "all methods": {"on_each_member's_sign": {"agree": 2, "disagree": 0}, "on_each_pair's_order": {"agree": 1, "disagree": 0}}, "r²SCAN against r²SCAN+rVV10": {"on_each_member's_sign": {"agree": 2, "disagree": 0}, "on_each_pair's_order": {"agree": 1, "disagree": 0}, "mean_difference": 0.015, "mean_absolute_difference_as_percent_of_the_mean_size": 0.9, "mean_absolute_difference_in_changes_between_members_as_percent_of_their_mean_size": 7.7}, "rev-vdW-DF2 against r²SCAN+rVV10": {"on_each_member's_sign": {"agree": 2, "disagree": 0}, "on_each_pair's_order": {"agree": 1, "disagree": 0}, "mean_difference": -0.035, "mean_absolute_difference_as_percent_of_the_mean_size": 2.0, "mean_absolute_difference_in_changes_between_members_as_percent_of_their_mean_size": 38.5}, "PBE0-D3(BJ) against r²SCAN+rVV10": {"on_each_member's_sign": {"agree": 2, "disagree": 0}, "on_each_pair's_order": {"agree": 1, "disagree": 0}, "mean_difference": 0.025, "mean_absolute_difference_as_percent_of_the_mean_size": 2.6, "mean_absolute_difference_in_changes_between_members_as_percent_of_their_mean_size": 69.2}}}, {"quantity": "a typical energy of reaction, in eV", "methods_and_checks": ["Plane-wave PAW DFT in VASP 6.6.1, at Γ, in periodic amorphous cells with no surface, which a learned potential quenched or annealed and DFT relaxed. The learned potential PET-MAD searched the bonds, and r²SCAN+rVV10 repeated a few. The other methods are single points at its structures. A molecule H–Y splits across a bond M–X, to give M–Y and X–H. It reacts, with no second one to help it, and energies have no zero-point term. A top is a path's highest saddle, and its barrier counts from the lowest minimum found before it, inside the film. A lowest value is among the few bonds that DFT repeated, and a typical one is a mean over about three near the potential's median. Energies over the free gas include the strain of making room in a cell of fixed volume, which a surface would spare, and which can outweigh the bonds' own energies in a dense film or for a large molecule. At a metal, Y usually ends among several cations, of which M is only one and needn't be the nearest, so a film's different bonds can give much the same products. In a silicate X may have no second Si, so that the reaction there cuts no bridge between two Si. These reactions missed our thin check against measurements: the lowest energies of reaction were about 1.1 eV (530%) too low, the measured ones lay between our lowest and typical ones, and one of three orders was wrong. In small molecules all four functionals put such tops about 0.2 eV (15%) under CCSD(T)'s, so their agreement doesn't bound the error. A typical value is also unsure by about 0.2 eV (11 to 27%), from the choice of bonds. In films with a metal, a harder search moved values by up to 0.4 eV (about half their size), and a large molecule's typical ones by far more."], "members": [{"member": "Si–CH₃", "note": "It's over 3 bonds.", "r²SCAN+rVV10": -0.92, "r²SCAN": -0.89, "rev-vdW-DF2": -0.86, "PBE0-D3(BJ)": -0.92}, {"member": "Si–O", "note": "It's over 3 bonds. M and X stay bonded at 2 of them.", "r²SCAN+rVV10": 1.2, "r²SCAN": 1.49, "rev-vdW-DF2": 1.2, "PBE0-D3(BJ)": 1.16}], "agreement": {"margin": 0.1, "all methods": {"on_each_member's_sign": {"agree": 2, "disagree": 0}, "on_each_pair's_order": {"agree": 1, "disagree": 0}}, "r²SCAN against r²SCAN+rVV10": {"on_each_member's_sign": {"agree": 2, "disagree": 0}, "on_each_pair's_order": {"agree": 1, "disagree": 0}, "mean_difference": 0.16, "mean_absolute_difference_as_percent_of_the_mean_size": 15.1, "mean_absolute_difference_in_changes_between_members_as_percent_of_their_mean_size": 12.3}, "rev-vdW-DF2 against r²SCAN+rVV10": {"on_each_member's_sign": {"agree": 2, "disagree": 0}, "on_each_pair's_order": {"agree": 1, "disagree": 0}, "mean_difference": 0.03, "mean_absolute_difference_as_percent_of_the_mean_size": 2.8, "mean_absolute_difference_in_changes_between_members_as_percent_of_their_mean_size": 2.8}, "PBE0-D3(BJ) against r²SCAN+rVV10": {"on_each_member's_sign": {"agree": 2, "disagree": 0}, "on_each_pair's_order": {"agree": 1, "disagree": 0}, "mean_difference": -0.02, "mean_absolute_difference_as_percent_of_the_mean_size": 1.9, "mean_absolute_difference_in_changes_between_members_as_percent_of_their_mean_size": 1.9}}}]}